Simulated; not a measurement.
{"formula": "Mo2Cr3C2", "space_group": "C2/m", "property": "electron–phonon coupling and superconductivity", "method": {"name": "An attempt at harmonic phonons and their coupling to the electrons by linear response in r²SCAN, without spin–orbit coupling, and then at the isotropic Eliashberg equations, with an assumed μ* of 0.13, the conventional value (arXiv:cond-mat/9604124), which we take at the phonons' root mean square energy", "program": "dft", "known_error": "In our tests on 39 superconductors it gave 0.3 to 5.5 times the measured transition temperature, and typically 1.3 times, on 20 its λ was typically 1.5 times the value inferred from experiment, and a few metals that hardly superconduct, or don't, got transitions of up to 12 K."}, "notes": ["In our test, V and two compounds of Ni got three to five times their measured transitions, and other crystals that are rich in V, Cr or Ni may too.", "The remaining notes are on the crystal's structure and ground state.", "r²SCAN puts the magnetic metals Cr, Fe and Co too low in energy beside many of their compounds, so one that has been made can seem unstable, most of all where that element is among its competing phases."], "caution": "Some of these results are doubtful; see the notes after them.", "structure": {"cell": {"a": 8.468, "b": 2.852, "c": 6.698, "beta": 114.85}, "sites": [["Mo", "4i", 0.3375, 0, 0.2093], ["Cr", "2a", 0, 0, 0], ["Cr", "4i", 0.125, 0, 0.4391], ["C", "4i", 0.3591, 0, 0.7624]], "relaxed_in": "r²SCAN", "starting_structure": "a calculated one from the Alexandria database"}, "values": {"electron_phonon_coupling_lambda": null, "superconducting_temperature_K": null}, "ground_state": {"method": "r²SCAN", "program": "dft", "energy_above_hull_meV_per_atom": 139, "magnetic_order": "ferromagnetic", "kind_of_order_is_decided_in_this_method": false}, "notes_on_the_results": {"notes": ["No value is given. The ground state has moments, which a run in PBEsol didn't keep, and this calculation is of the crystal without them.", "The run's numbers follow all the same. They may be far off.", "The DFT code relaxed the crystal again in r²SCAN, where its volume is 0.5% smaller. Linear response gave its harmonic phonons and their coupling to the electrons, on a mesh that stands for a supercell 12 Å wide. The electrons' smearing of 0.4 eV, with which the phonons were calculated, can hide a weak charge-density wave. For the sums over the Fermi surface, the phonons and their coupling were interpolated onto a much denser mesh.", "Coupling: λ = 0.71, with 0.70 states per eV per atom at r²SCAN's Fermi level. The phonons that couple have a logarithmic mean of 27.4 meV and a root mean square of 34.2 meV, so λ⟨ω²⟩ = 828 meV². That product goes inversely as the mass of the atoms that move, so it weighs light atoms most, and compares the strength of scattering only between crystals of like masses. The highest phonon is 88.3 meV.", "Phonons under 27.2 meV give half of λ. By wavevector, the 43% of the zone that couples most strongly gives half. The three lowest of the 21 branches give 28%. By the atoms that move, Mo gives 0.29, Cr gives 0.31 and C gives 0.11.", "Transition: the isotropic Eliashberg equations give 8.0 K with an assumed repulsion of μ* = 0.13 at the phonons' root mean square energy, 10.8 K with 0.10 and 5.7 K with 0.16. McMillan's formula gives 8.7 K, and Allen and Dynes's 9.0 K.", "The anisotropic equations, which let the gap vary over the Fermi surface as it can in a clean crystal, and follow the density of states away from the Fermi level, give 8.6 K. At a quarter of that temperature, the middle 90% of the states at the Fermi level have gaps of 1.07 to 1.54 meV, a spread of 36% of their mean.", "The coupling makes the electrons 1 + λ = 1.71 times as heavy, and with that their heat capacity over the temperature is γ = 19.64 mJ/(mol K²) per formula unit. The bands alone give a plasma energy of E = 3.7 eV and a Fermi speed of v = 0.28 × 10⁶ m/s, in the mean over directions. Without defects, the London penetration depth is then ħc√(1 + λ)/E = 70 nm. Mitrović's fit gives a superconducting gap of Δ = 1.25 meV for the isotropic transition, and so a coherence length of ħv/(πΔ(1 + λ)) = 27.3 nm.", "With an eighth of the points on the mesh for the Fermi surface, λ comes out within 1%, and the transition within 0.1 K. The full mesh's density of states is within 3% of the converged one. The phonons' own mesh wasn't refined. At q = (0, 0, 0.5), q = (0.5, 0.5, −0.5) and q = (1, 0, −0.5) in the reciprocal axes of the cell that is given, where a distortion would double the primitive cell, the phonons are merely interpolated, so an instability there could be missed.", "The remaining notes are on the crystal's structure and ground state.", "The magnetic order is undecided, since the lowest states are too close to rank with confidence. DFT often gives a metal weak moments that the real one lacks, so this one's may not be real."]}, "run_times": {"this_property": ["r²SCAN single point, 2 runs (7 atoms): 8 s (120 k-points) and 27 s (1,152 k-points) on 4 vCPUs (Intel Xeon).", "r²SCAN relaxation (7 atoms, 525 k-points, 6 steps): 16 s on 16 vCPUs (Intel Xeon).", "r²SCAN DFPT electron–phonon coupling with its ground state, Boltzmann resistivity and Eliashberg equations (7 atoms, 648 k-points, 24-point q-mesh, 12,288-point fine k- and q-mesh): 41 min on 60 vCPUs (Intel Xeon).", "Together these used 41 vCPU-hours."]}}